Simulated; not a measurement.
{"series": "Capture at the levels of C_Ge–v_Ge in germanium", "what_changes": "the charge", "about": "These values are gathered from the members' own records, and the series may have further members that aren't given here. A pair of members is compared in the methods that have both. The methods disagree on it if two put it in opposite orders, each by more than any stated margin, and it's otherwise too close to tell if one is within that margin. Signs are counted likewise. A percentage is null where the mean size is within the margin. Agreement between methods doesn't show that they're right.", "quantities": [{"quantity": "the level above the valence band, in eV", "methods_and_checks": ["DFT, in supercells of 120 to 224 sites, with the screened hybrid HSE06, r²SCAN with 1/ε∞ of exact exchange (DD-r²SCAN), the middle-range hybrid HISS and plain r²SCAN. Each has its own band edges and its own curves, along the line between the two charges' minima. A small v is a vacancy. HSE06's levels passed their lab check, missing 55 measured ones, mostly in Si, Ge and GaN, by 0.13 eV on average (10% of the gap), while HISS's and r²SCAN's failed it. HSE06's differences within a host missed by 0.14 eV, nearly their own mean size, its only three in oxides were about 0.4 eV too shallow, and no gate oxide or silicon nitride was checked."], "members": [{"member": "(0/-1)", "note": "Its own record has further notes.", "HSE06": 0.16, "DD-r²SCAN": 0.16, "HISS": 0.39}, {"member": "(-1/-2)", "note": "Its own record has further notes.", "HSE06": 0.43, "DD-r²SCAN": 0.37, "HISS": 0.57}, {"member": "(-2/-3)", "note": "Its own record has further notes. It's outside the gap in r²SCAN.", "HSE06": 0.61, "DD-r²SCAN": 0.6, "HISS": 0.83, "r²SCAN": 0.5}], "agreement": {"margin": 0.03, "all methods": {"on_each_member's_sign": {"disagree": 0}, "on_each_pair's_order": {"disagree": 0}}, "DD-r²SCAN against HSE06": {"on_each_member's_sign": {"disagree": 0}, "on_each_pair's_order": {"disagree": 0}, "mean_difference": -0.0233, "mean_absolute_difference_as_percent_of_the_mean_size": 5.8, "mean_absolute_difference_in_changes_between_members_as_percent_of_their_mean_size": 13.3}, "HISS against HSE06": {"on_each_member's_sign": {"disagree": 0}, "on_each_pair's_order": {"disagree": 0}, "mean_difference": 0.197, "mean_absolute_difference_as_percent_of_the_mean_size": 49.2, "mean_absolute_difference_in_changes_between_members_as_percent_of_their_mean_size": 20.0}}}, {"quantity": "the mean of the two charges' relaxation energies, in eV", "methods_and_checks": ["DFT, in supercells of 120 to 224 sites, with the screened hybrid HSE06, r²SCAN with 1/ε∞ of exact exchange (DD-r²SCAN), the middle-range hybrid HISS and plain r²SCAN. Each has its own band edges and its own curves, along the line between the two charges' minima. A small v is a vacancy. These missed their lab check: 20 in HSE06, mostly in GaN, were too large by 0.17 eV on average (53% of their mean), as an offset and not a factor, though changes within a host were good to 28%."], "members": [{"member": "(0/-1)", "note": "Its own record has further notes. HSE06's, DD-r²SCAN's and HISS's rest on an extended curve. In HSE06, DD-r²SCAN and HISS C_Ge–v_Ge(-1) changes its electronic state on the way to the conduction band, probably as its remaining hole hops to the carrier's atom."}, {"member": "(-1/-2)", "note": "Its own record has further notes."}, {"member": "(-2/-3)", "note": "Its own record has further notes."}]}, {"quantity": "the classical barrier to capturing an electron, in eV, where the level is in the gap and the curves give one under 2.5", "methods_and_checks": ["DFT, in supercells of 120 to 224 sites, with the screened hybrid HSE06, r²SCAN with 1/ε∞ of exact exchange (DD-r²SCAN), the middle-range hybrid HISS and plain r²SCAN. Each has its own band edges and its own curves, along the line between the two charges' minima. A small v is a vacancy. These missed their lab check: half of 16 in HSE06 were 0.12 to 2.3 eV where the measured activation energy is under 0.09, so a high one doesn't show that the real capture is slow."], "members": [{"member": "(0/-1)", "note": "Its own record has further notes. HSE06's is not found, as too few points count. HISS's rests on an extended curve. In HSE06 and HISS C_Ge–v_Ge(-1) changes its electronic state on the way to the conduction band, probably as its remaining hole hops to the carrier's atom."}, {"member": "(-1/-2)", "note": "Its own record has further notes. DD-r²SCAN's and HISS's rest on an extended curve."}, {"member": "(-2/-3)", "note": "Its own record has further notes. HSE06's, DD-r²SCAN's and HISS's rest on an extended curve.", "DD-r²SCAN": 0.01, "HISS": 0.01}]}]}